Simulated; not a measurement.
{"formula": "MnAlSi", "space_group": "I4mm", "property": "point defect", "of": {"defect": "B on Si's site"}, "method": {"name": "r²SCAN supercell at one k-point, searched from several starting structures in PBEsol, corrected for its size, and set against HSE06's band edges", "program": "VASP 6.6.1, with our DFT code for the band edges and the permittivity, and pydefect 0.10.1 for the correction", "known_error": "Twenty-four acceptors' levels were 0.26 eV from measured ones on average, and mostly too deep; formation energies were 0.5 eV off for Schottky and Frenkel pairs, nearly all in halides, and a like calculation of neutral oxygen vacancies was 0.8 eV off."}, "notes": ["Charges from +1 to −1 were calculated, in a supercell of 60 atoms whose images lie 9.5 Å apart. There, at one mean-value k-point, away from Γ, VASP relaxed eight defect structures with PBEsol, and then, with r²SCAN, the best at each charge that the defect held. A relaxation stops, often at its first step in the second functional, once it is predicted to gain under 4 meV more in the first or 8 meV in the second, and that gain is counted. One that runs out of steps may have up to 50 meV left. The size correction (after Kumagai and Oba) uses a static permittivity of 37 to 43 by axis.", "Only the nearest neighbours are listed, so longer bonds may be left out.", "The remaining notes are on the crystal's structure and ground state.", "In an intermetallic compound, boride, carbide or silicide of a transition metal, the gap in r²SCAN can be too wide as well as too narrow."], "caution": "Some of these results are doubtful; see the notes after them.", "values": {"host_band_gap_eV": 2.04, "stable_charges": [0, -1], "further_charges_may_be_stable": true, "transition_levels": [{"charges": "0/-1", "above_valence_band_eV": null, "below_conduction_band_eV": null}], "formation_energy_with_fermi_level_at_valence_band_top_eV": {"0": null, "-1": 2.56}, "formation_energy_with_fermi_level_in_mid_gap_eV": 1.53, "growth_for_these_energies": {"favours_the_defect": "most", "chemical_potentials_from_elements_at_0_K_eV": {"B": -0.17, "Si": 0.0}, "in_equilibrium_with": ["elemental Si", "solid Mn₃Al₉Si from the Materials Project", "solid Mn₂AlB₂ from the Materials Project"]}}, "structure": {"cell": {"a": 2.998, "c": 7.925}, "sites": [["Mn", "2a", 0, 0, 0], ["Al", "2a", 0, 0, 0.3272], ["Si", "2a", 0, 0, 0.6419]], "relaxed_in": "r²SCAN", "starting_structure": "a calculated one from the Alexandria database"}, "ground_state": {"method": "r²SCAN", "program": "our DFT code", "energy_above_hull_meV_per_atom": 30, "magnetic_order": "none"}, "notes_on_the_results": {"notes": ["Aligned by the mean electrostatic potential, HSE06's valence-band top lies 0.72 eV below r²SCAN's, and its conduction-band bottom 0.46 eV above r²SCAN's, whose gap is 0.87 eV with the supercell's settings. Unless it is said below, a deep level stays put while those edges move, so its depth changes by that edge's shift.", "The level (0/−1) isn't settled: at a charge of 0, the search for a trapped hole found only one that has at most a quarter of its orbital on any one atom, and whose depth this method can't give. It isn't known whether the defect can turn positive.", "At a charge of −1, it has 5 Al at 2.22 to 2.59 Å and 4 Mn at 2.26 Å, where Si had 5 Mn at 2.40 to 2.84 Å and 5 Al at 2.49 to 2.58 Å (of which 1 Mn is now 3.19 Å away).", "These further numbers aren't settled. A state at a charge of 0 isn't counted, since a carrier might trap itself more deeply. If it is counted, then by r²SCAN's own states, at 0 and −1, (0/−1) lies 0.82 eV above the valence-band top. At a charge of 0 the search for a trapped hole found one that is bound by 0.05 eV, but only 18% of it lies on its leading atom. The distortion that traps the hole costs 0.08 eV, so that its light would peak at 1.91 eV.", "These numbers aren't settled, and are only for information. With the Fermi level at the valence-band top, the formation energy came out at 2.55 eV or less at a charge of 0. A bound isn't a run's energy, but that of the next charge with a weakly bound carrier added.", "The remaining notes are on the crystal's structure and ground state.", "The crystal lies 30 meV per atom above another structure of this formula, one from our own calculations in space group P4/nmm."]}, "run_times": {"this_property": ["Our DFT code, r²SCAN single point (3 atoms, 243 k-points): 5 s on 4 vCPUs (AMD EPYC).", "Our DFT code, HSE06 single point with band energies (3 atoms, 512 k-points, bands at 5 k-points): 7.5 min on 16 vCPUs (AMD EPYC).", "Our DFT code, r²SCAN single point with band energies (3 atoms, 512 k-points, bands at 4 k-points): 5 s on 4 vCPUs (AMD EPYC).", "Our DFT code, r²SCAN DFPT Γ-point phonons, permittivity and Born charges with their ground state (3 atoms, 800 k-points, further k-points of its own for the field's response): 6 s on 16 vCPUs (AMD EPYC).", "pydefect, finite-size charge corrections, 18 runs: 2 to 4 s each on 4 vCPUs (AMD EPYC), summing to 48 s.", "Its runs, timed or not, include those on the perfect crystal, and any on an element, but not those behind its hull of competing phases."]}}